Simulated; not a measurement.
{"formula": "V3CrFe2", "space_group": "Cmmm", "property": "Bader charges", "method": {"name": "r²SCAN, with Bader's analysis of the density", "program": "our DFT code", "known_error": "In our tests on over 100 crystals, our DFT code's and VASP's mean charges of an element differed by 0.01 e in the median, and by about 0.3 e at most, in perchlorates, where our DFT code's match a calculation with all the electrons."}, "notes": ["Sites are numbered by element in the order of the structure's list, and are given only where an element's atoms differ by 0.05 e or more.", "A Bader charge is not an oxidation state: in a salt it's usually smaller, and in an alloy it also counts how the atoms share the space.", "Our own script averages the atoms' charges, and gives any maximum of the density on a bond between two like atoms of a non-metal or metalloid to those atoms.", "Electrons between the atoms, as in an electride, count as an atom's unless the density has a maximum there.", "The remaining notes are on the crystal's structure and ground state.", "r²SCAN puts the magnetic metals Cr, Fe and Co too low in energy beside many of their compounds, so one that has been made can seem unstable, most of all where that element is among its competing phases.", "r²SCAN can give a metal moments that are too large, or that the real one lacks, and can choose the wrong order.", "r²SCAN's large moments on V made several metals' volumes over 5% too large in our tests."], "structure": {"cell": {"a": 4.173, "b": 12.503, "c": 5.872}, "sites": [["V", "4k", 0, 0, 0.2513], ["V", "8n", 0, 0.3338, 0.2509], ["Cr", "4i", 0, 0.1662, 0], ["Fe", "2b", 0.5, 0, 0], ["Fe", "2c", 0.5, 0, 0.5], ["Fe", "4j", 0, 0.1661, 0.5]], "relaxed_in": "r²SCAN", "starting_structure": "a calculated one from the Alexandria database"}, "values": {"mean_charges_e": {"V": 0.68, "Cr": -0.36, "Fe": -0.85}, "charges_of_unlike_sites_e": {"Fe1": -0.91, "Fe2": -0.84, "Fe3": -0.83}, "mean_basin_volumes_Å3": {"V": 11.0, "Cr": 13.8, "Fe": 14.9}}, "ground_state": {"method": "r²SCAN", "program": "our DFT code", "energy_above_hull_meV_per_atom": 11, "magnetic_order": "ferrimagnetic"}, "run_times": {"this_property": ["Our DFT code, r²SCAN single point with Bader charges (12 atoms, 560 k-points, spin-polarised): 56 s on 16 vCPUs (AMD EPYC)."]}}